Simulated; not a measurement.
{"formula": "TlNpF5", "space_group": "Immm", "property": "electric field gradients and quadrupole couplings", "method": {"name": "r²SCAN+U (U = 1 eV on Np)", "program": "dft", "known_error": "In our tests on 74 crystals, none a known magnet or with a U, 83 quadrupole couplings lay typically 10% from the measured ones, but small ones can be far off, and in four salts with nearly degenerate d orbitals Fe's Mössbauer splittings were mostly 1.6 to 3 times too large."}, "notes": ["The gradients are for atoms at rest. Vzz is the tensor's principal value of largest size. A site's number counts its element's sites in the structure's order.", "Spin–orbit coupling is left out, which can move the gradients at and beside Tl and Np. In our tests it moved some heavy elements' by next to nothing, and Bi's in Bi₂Se₃ by over half.", "We haven't compared a gradient at Tl with measurement, so the known error doesn't cover it.", "The gradients are those of the magnetic state, whose order, uneven filling of the orbitals or slight distortion can give a site a gradient or an asymmetry that the structure's symmetry forbids. Where it makes a site's atoms differ, the largest is given.", "The remaining notes are on the crystal's structure and ground state.", "The ground state's moments on neptunium are the spins alone, without the orbital moments that spin–orbit coupling brings. The real moments on neptunium, and their order, may be quite different, or they may vanish.", "With spin–orbit coupling a gap in r²SCAN+U is usually too narrow, so it needn't be nearer the real one than the gap without.", "r²SCAN+U can choose the wrong magnetic order, or give one to a crystal that really has none."], "caution": "Some of these results are doubtful; see the notes after them.", "values": {"sites": {"Tl": {"Vzz_1e21_V_per_m2": 6.8, "asymmetry": 0.52}, "Np": {"Vzz_1e21_V_per_m2": null}, "F1": {"Vzz_1e21_V_per_m2": 5.84, "asymmetry": 0.2, "Vzz_axis": "along a (towards a neighbouring Np)"}, "F2": {"Vzz_1e21_V_per_m2": 3.26, "asymmetry": 0.99}, "F3": {"Vzz_1e21_V_per_m2": 4.42, "asymmetry": 0.22, "Vzz_axis": "along c (towards a neighbouring Np)"}}}, "structure": {"cell": {"a": 4.545, "b": 7.777, "c": 9.645}, "sites": [["Tl", "2a", 0, 0, 0], ["Np", "2c", 0.5, 0.5, 0], ["F", "2d", 0.5, 0, 0.5], ["F", "4h", 0, 0.2763, 0.5], ["F", "4i", 0, 0, 0.2806]], "relaxed_in": "r²SCAN+U (U = 1 eV on Np)", "starting_structure": "a calculated one from the Alexandria database"}, "ground_state": {"method": "r²SCAN+U", "program": "dft", "energy_above_hull_meV_per_atom": 107, "magnetic_order": "antiferromagnetic"}, "notes_on_the_results": {"notes": ["In 10²¹ V/m², Vzz comes out as +33.1 (asymmetry 0.19) at Np. That isn't given as a value, since the f shell may be partly filled, and this calculation can't be relied on for which of its orbitals are filled.", "By Löwdin's projections, F1's p orbital along the axis of Vzz holds 1.78 electrons, and the two across it 1.89 each on average; F2's p orbital along the axis of Vzz holds 1.80 electrons, and the two across it 1.87 each on average; F3's p orbital along the axis of Vzz holds 1.78 electrons, and the two across it 1.88 each on average. These counts move charge from anions to cations, so they compare only between sites with like neighbours, and to about 0.03 electron. In our tests an imbalance of under 0.2 electron followed the gradient poorly.", "Where the asymmetry is near 1, Vzz's sign and axis say little.", "The remaining notes are on the crystal's structure and ground state.", "The crystal lies 107 meV per atom above another structure of this formula, one built by analogy with a form of TlThF₅, in space group P2_1/c.", "The electrons with a U may settle in several states, and this is the lowest that a search found in this cell."]}, "run_times": {"this_property": ["r²SCAN+U single point with electric field gradients (14 atoms, 128 k-points, spin-polarised): 19 s on 16 vCPUs (Intel Xeon).", "r²SCAN+U single point (14 atoms, 128 k-points, spin-polarised): 10 s on 16 vCPUs (AMD EPYC).", "Together these used 7.7 vCPU-minutes."]}}